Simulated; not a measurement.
{"formula": "Ni5Ir4Si4", "space_group": "I4/m", "property": "electric field gradients and quadrupole couplings", "method": {"name": "r²SCAN", "program": "our DFT code", "known_error": "These runs use's own PAW data, which differ from the ground state's."}, "notes": ["The gradients are for atoms at rest. Vzz is the tensor's principal value of largest size. A coupling is the size of eQVzz/h, for the isotope's tabulated quadrupole moment Q (Stone, IAEA, INDC(NDS)-0833, 2021). A site's number counts its element's sites in the structure's order.", "Spin–orbit coupling is left out, which can move the gradients at and beside Ir. In our tests it moved some heavy elements' by next to nothing, and Bi's in Bi₂Se₃ by over half."], "caution": "Some of these results are doubtful; see the notes after them.", "structure": {"cell": {"a": 8.965, "c": 3.87}, "sites": [["Ni", "2a", 0, 0, 0], ["Ni", "8h", 0.327, 0.4114, 0], ["Ir", "8h", 0.113, 0.6225, 0], ["Si", "8h", 0.1225, 0.2298, 0]], "relaxed_in": "r²SCAN", "starting_structure": "a calculated one from the Alexandria database"}, "values": {"sites": {"Ni1": {"Vzz_1e21_V_per_m2": -6.12, "asymmetry": 0.0, "isotope": "61Ni", "quadrupole_coupling_size_MHz": 24.0, "highest_NQR_line_MHz": 12.0}, "Ni2": {"Vzz_1e21_V_per_m2": -3.87, "asymmetry": 0.39, "isotope": "61Ni", "quadrupole_coupling_size_MHz": 15.2, "highest_NQR_line_MHz": 7.77}, "Ir": {"Vzz_1e21_V_per_m2": -8.56, "asymmetry": 0.77, "Vzz_axis": "along c", "isotope": "191Ir", "quadrupole_coupling_size_MHz": 169, "highest_NQR_line_MHz": 92.4}, "Si": {"Vzz_1e21_V_per_m2": 2.94, "asymmetry": 0.09}}}, "ground_state": {"method": "r²SCAN", "program": "our DFT code", "energy_above_hull_meV_per_atom": 95, "magnetic_order": "none"}, "notes_on_the_results": {"notes": ["By Löwdin's projections in our DFT code, Ir's d orbitals hold 8.14 electrons, and dxy + dx²−y² − (dxz + dyz)/2 − dz² is −0.03, with z along the axis of Vzz. These counts move charge from anions to cations, so they compare only between sites with like neighbours, and to about 0.03 electron. A positive imbalance makes Vzz more positive, but uneven p orbitals, which aren't counted, often outweigh it.", "The gradient at Ir is less sure than the known error says.", "The gradient at Ni1 and Ni2 is less sure than the known error says. In our repeats of gradients over 0.3 × 10²¹ V/m² that passed our other checks, our DFT code's and VASP's sizes differed by over a quarter at 17 of 48 sites of Ni, against 4% of the sites of most other elements.", "At Ni1, Ni2 and Si, a coarser mesh of k-points may change the gradient by up to a quarter, or by 0.04 × 10²¹ V/m² where it is small."]}, "run_times": {"this_property": ["Our DFT code, r²SCAN single point with electric field gradients (13 atoms, 1,296 k-points): 2.4 min on 4 vCPUs (Intel Xeon).", "Our DFT code, r²SCAN single point with electric field gradients on a coarser k-mesh as a check (13 atoms, 648 k-points): 97 s on 4 vCPUs (Intel Xeon).", "Our DFT code, r²SCAN single point (13 atoms, 648 k-points): 21 s on 16 vCPUs (Intel Xeon).", "Together these used 22 vCPU-minutes."]}}